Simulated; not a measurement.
{"formula": "Zr2TiSi2", "space_group": "P4/mbm", "property": "magnetic ground state among collinear orders", "method": {"name": "r²SCAN", "program": "dft", "known_error": "On metals with no moment on V to Ni or in an f shell in our tests, it told rightly whether a magnet has a net moment or is an antiferromagnet in 4 of 7, gave moments to 7 of 18 that have no magnetic order, and made weak magnets' moments several times too large. Its competing phases and elements may have used one too. Put on one zero, their energies agreed within 0.13 meV per atom in nine of ten, but about one magnetic run in fifty ended in another state."}, "notes": ["The moments are spins alone, and a site's is that within a sphere whose radius is about 0.4 of its atom's shortest bond.", "r²SCAN can give a metal moments that are too large, or that the real one lacks, and can choose the wrong order."], "caution": "Some of these results are doubtful; see the notes after them.", "values": {"magnetic_order": "antiferromagnetic", "kind_of_order_is_decided_in_this_method": true, "net_moment_μB_per_formula_unit": 0.0, "site_moments_μB": {"Ti": [0.78, -0.78]}, "list_of_orders": [{"order": "the ground state's order (spins opposed in all of the Ti–Ti pairs at 3.77 Å, all at 4.85 Å and none at 6.86 Å)", "energy_meV_per_magnetic_atom": -32}, {"order": "spins opposed in all of the Ti–Ti pairs at 3.77 Å, none at 4.85 Å and none at 6.86 Å", "energy_meV_per_magnetic_atom": -31}, {"order": "spins opposed in all of the Ti–Ti pairs at 3.77 Å, half at 4.85 Å and half at 6.86 Å", "energy_meV_per_magnetic_atom": -22}, {"order": "spins opposed in all of the Ti–Ti pairs at 3.77 Å, half at 4.85 Å and all at 6.86 Å", "energy_meV_per_magnetic_atom": -16.9}, {"order": "parallel spins (0.5 μB on Ti)", "energy_meV_per_magnetic_atom": 0}]}, "structure": {"cell": {"a": 6.87, "c": 3.765}, "sites": [["Zr", "4g", 0.1738, 0.6738, 0], ["Ti", "2b", 0, 0, 0.5], ["Si", "4h", 0.3744, 0.8744, 0.5]], "relaxed_in": "r²SCAN", "starting_structure": "a calculated one from the Alexandria database"}, "ground_state": {"method": "r²SCAN", "program": "dft", "energy_above_hull_meV_per_atom": 21}, "notes_on_the_results": {"notes": ["By their coarse meshes of k-points, the list's energies can be several meV off.", "Spins are opposed in all of the Ti–Ti pairs at 3.77 Å and in all at 4.86 Å.", "This is the lowest state found from nine collinear starts. The list's distances and energies, per Ti, are from rougher runs with fewer k-points, on the structure relaxed from parallel spins. With the two compared states relaxed and with the full k-points, this state lies 31 meV per Ti below parallel spins. The list leaves out further states, from +16.7 up."]}}